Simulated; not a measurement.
{"formula": "C14H13BN6ORuS", "space_group": "P-1", "property": "Mössbauer parameters", "of": {"nucleus": "99Ru"}, "method": {"name": "r²SCAN+rVV10", "program": "dft", "known_error": "In our tests its isomer shifts missed 11 measured ones by 0.06 mm/s on average, of a range of 1.9."}, "notes": ["The parameters are for atoms at rest. Velocities are for the γ ray of 89.4 keV. The coupling is eQVzz, for the excited level's tabulated quadrupole moment Q of +231 mb (Stone, IAEA, INDC(NDS)-0833, 2021).", "The isomer shift is against Ru metal, from the density at the nucleus by a straight line that is fitted to the measured shifts of 11 sites. Four of those are complex ions, which we calculated in salts of our own choice. We haven't compared this nucleus's calculated couplings with measured ones.", "The remaining notes are on the crystal's structure and ground state.", "In a crystal of molecules, the gap in r²SCAN+rVV10 was typically 35 to 45% narrower than by G₀W₀ in our tests."], "values": {"sites": {"Ru": {"isomer_shift_mm_per_s": -0.21, "quadrupole_coupling_mm_per_s": 0.73, "Vzz_1e21_V_per_m2": 9.46, "asymmetry": 0.41, "Vzz_axis": "at 89° to its shortest bond (to C)"}}}, "structure": {"cell": {"a": 8.823, "b": 9.555, "c": 10.069, "alpha": 74.07, "beta": 77.86, "gamma": 78.75}, "sites": [["Ru", "2i", 0.1658, 0.3078, 0.0909], ["B", "2i", 0.3675, 0.1031, 0.3216], ["C", "2i", 0.0212, 0.0165, 0.2384], ["C", "2i", 0.0502, 0.8879, 0.3423], ["C", "2i", 0.0683, 0.6278, 0.8531], ["C", "2i", 0.1382, 0.2667, 0.9321], ["C", "2i", 0.154, 0.656, 0.7209], ["C", "2i", 0.1609, 0.4671, 0.3361], ["C", "2i", 0.1842, 0.9024, 0.3853], ["C", "2i", 0.2173, 0.4357, 0.4625], ["C", "2i", 0.3032, 0.2964, 0.474], ["C", "2i", 0.3205, 0.6161, 0.7117], ["C", "2i", 0.3405, 0.8802, 1.0046], ["C", "2i", 0.3674, 0.5553, 0.8376], ["C", "2i", 0.3799, 0.9274, 0.8608], ["C", "2i", 0.4754, 0.7904, 0.0471], ["O", "2i", 0.1253, 0.2415, 0.829], ["N", "2i", 0.1309, 0.1018, 0.2203], ["N", "2i", 0.2096, 0.3541, 0.276], ["N", "2i", 0.2305, 0.0312, 0.3108], ["N", "2i", 0.2976, 0.2499, 0.3608], ["N", "2i", 0.4119, 0.2173, 0.0636], ["N", "2i", 0.4716, 0.1325, 0.1776], ["H", "2i", 0.017, 0.2021, 0.62], ["H", "2i", 0.0705, 0.9475, 0.8245], ["H", "2i", 0.0875, 0.5632, 0.2864], ["H", "2i", 0.0973, 0.7082, 0.6306], ["H", "2i", 0.1963, 0.5025, 0.5367], ["H", "2i", 0.2499, 0.8322, 0.4637], ["H", "2i", 0.2304, 0.9058, 0.0695], ["H", "2i", 0.3145, 0.9997, 0.783], ["H", "2i", 0.3667, 0.2269, 0.5546], ["H", "2i", 0.4028, 0.6332, 0.6143], ["H", "2i", 0.4402, 0.0236, 0.4086], ["H", "2i", 0.4845, 0.5193, 0.8615], ["H", "2i", 0.497, 0.7314, 0.1508], ["S", "2i", 0.2041, 0.5513, 0.9692]], "relaxed_in": "r²SCAN+rVV10", "starting_structure": "a measured one from the Crystallography Open Database"}, "ground_state": {"method": "r²SCAN+rVV10", "program": "dft", "energy_above_hull_meV_per_atom": 294, "magnetic_order": "none"}, "notes_on_the_results": {"notes": ["By Löwdin's projections, Ru's d orbitals hold 6.97 electrons, and dxy + dx²−y² − (dxz + dyz)/2 − dz² is −0.01, with z along the axis of Vzz. These counts move charge from anions to cations, so they compare only between sites with like neighbours, and to about 0.03 electron. A positive imbalance makes Vzz more positive, but uneven p orbitals, which aren't counted, often outweigh it."]}, "run_times": {"this_property": ["r²SCAN+rVV10 single point with electric field gradients (74 atoms, 60 k-points): 25 s on 16 vCPUs (AMD EPYC).", "r²SCAN+rVV10 single point (74 atoms, 60 k-points): 1.7 min on 16 vCPUs (Intel Xeon).", "Together these used 34 vCPU-minutes."]}}